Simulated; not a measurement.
{"material": "amorphous Si₇₆B₂₄ oxide", "family": "silicate glasses and oxynitrides", "design": {"base": "Si", "second": "B", "second_percent": 24, "third": null, "third_percent": 0, "fourth": null, "fourth_percent": 0, "nitrogen": 0}, "nominal_atomic_percent": {"B": 8.33, "O": 65.28, "Si": 26.39}, "method": "One cell of this glass, which learned potentials quenched from the melt and DFT then relaxed. One cell's values scatter about the glass's. Springs kept the hot anions from pairing. So fast a quench leaves more disorder than a real glass has, and the composition may really crystallise or unmix. VASP then calculated the cells in r²SCAN+rVV10 at one k-point, without spin. A cell counts as relaxed if no force is over 0.15 eV/Å. A learned potential proposes how the ions follow a strain or a field, and directions in which it slides are pinned. That can leave one cell's modulus a fifth too high. The moduli are Voigt's averages, an upper bound. Neighbours are counted within 1.32 times the cation's usual distance to its three nearest anions, and their means are over the cations. The mean bond length averages each kind of bond's median. The formation energy is from the elements' crystals and molecules, whose runs had their own cutoff and k-meshes, with no correction. The electrons' responses are plain r²SCAN's. The spectrum is of independent electrons on a finer mesh, with the empty bands raised by HSE06's shift. Tauc's line is fitted where α is 30,000 to 200,000 per cm, and no gap is given where it ends well below the cells' lowest transitions. The index is at 633 nm, from ε∞ in a finite field, with that spectrum's dispersion.", "check_against_measurements": {"summary": "Against measurements on dense films and bulk glasses of oxides and oxynitrides, this method's mean error, and its root-mean-square error in a change, were: density 1% low and 5% (45 cases); Young's modulus 18% low and 21% (29 cases); index 1% high and 3% (34 cases); dielectric constant κ 3% low and 37% (76 cases); Tauc gap 13% low and 23% (31 cases, and 1 with no value). Over amorphous materials of all sorts, they were 1% high and 2% for 50 bond lengths, and 1% high and 13% for 53 coordination numbers. No formation energy or thermal conductivity was compared.", "properties": {"density": {"bar": "met", "least_change_taken_as_resolved": "12%"}, "Young's modulus": {"bar": "missed, with an error in a change of 21% (23% among films), against a bar of 11% and 64% for predicting no change", "least_change_taken_as_resolved": "26%"}, "refractive index": {"bar": "missed, with an error in a change of 4.1% among films, against a bar of 3.5% and 19% for predicting no change", "least_change_taken_as_resolved": "7%"}, "dielectric constant κ": {"bar": "missed, with an error in a change of 37% (45% among films), against a bar of 15% and 90% for predicting no change", "least_change_taken_as_resolved": "57%"}, "Tauc gap": {"bar": "missed, with an error in a change of 23%, against a bar of 9% and 39% for predicting no change", "least_change_taken_as_resolved": "26%"}, "mean bond length": {"bar": "missed, with an error in a change of 2.7% among films, against a bar of 2% and 22% for predicting no change", "least_change_taken_as_resolved": "4%"}, "mean coordination number": {"bar": "missed, with an error in a change of 13% (15% among films), against a bar of 10% and 69% for predicting no change", "least_change_taken_as_resolved": "17%"}}}, "atoms_in_the_cell": {"B": 8, "O": 64, "Si": 26}, "density_g_per_cm3": 1.994, "youngs_modulus_gpa": 38.598, "mean_coordination": 3.735, "mean_bond_length_angstrom": 1.575, "formation_energy_ev_per_atom": -2.838, "static_dielectric_constant": 3.384, "refractive_index": 1.43, "tauc_gap_ev": 8.258, "bulk_modulus_gpa": 22.243, "shear_modulus_gpa": 15.939, "electronic_dielectric_constant": 2.025, "hse06_gap_between_levels_at_gamma_ev": 7.272, "failures": [], "structure_from_the_learned_potential": {"cubic_cell_side_angstrom": 11.499, "positions_angstrom": {"B": [[8.303, 1.91, 1.311], [9.201, 3.945, 5.194], [1.039, 2.05, 3.062], [7.143, 11.446, 0.054], [10.816, 9.802, 3.179], [4.932, 2.524, 3.945], [10.026, 9.964, 7.31], [4.375, 9.007, 3.736]], "O": [[11.113, 0.749, 0.823], [0.289, 10.085, 2.304], [5.586, 9.92, 9.074], [3.654, 10.385, 7.136], [10.203, 3.143, 4.764], [4.734, 2.524, 10.77], [0.148, 2.802, 2.352], [2.225, 8.277, 6.879], [9.646, 10.539, 3.418], [7.901, 6.022, 11.341], [1.737, 10.842, 0.312], [11.354, 1.165, 6.051], [7.5, 4.934, 2.22], [11.129, 10.673, 7.648], [3.36, 9.143, 4.642], [0.465, 3.641, 6.584], [6.005, 6.99, 5.32], [7.505, 2.277, 2.357], [1.604, 8.257, 11.343], [6.538, 1.273, 9.149], [6.076, 7.006, 1.584], [1.537, 5.887, 7.245], [1.528, 5.562, 11.211], [0.306, 3.123, 11.314], [9.532, 9.126, 8.259], [4.283, 1.557, 4.295], [9.467, 10.07, 6.078], [8.054, 0.782, 0.595], [7.998, 3.888, 4.547], [10.392, 5.227, 11.05], [5.638, 3.566, 3.568], [9.339, 4.804, 6.265], [5.662, 9.283, 4.138], [10.791, 8.714, 4.056], [11.299, 9.729, 10.27], [9.38, 2.69, 0.976], [5.168, 7.472, 7.746], [8.047, 3.172, 7.707], [5.61, 4.776, 0.396], [1.441, 10.539, 5.724], [6.751, 9.152, 6.682], [5.347, 3.007, 7.709], [3.708, 6.904, 0.372], [6.978, 5.567, 7.28], [3.962, 0.544, 9.333], [5.319, 8.91, 0.028], [2.72, 3.586, 7.844], [7.054, 8.151, 9.421], [4.43, 4.773, 9.428], [2.334, 9.985, 9.421], [1.578, 0.893, 2.549], [4.436, 5.231, 6.728], [9.719, 7.598, 10.323], [7.554, 10.232, 11.074], [6.791, 3.772, 9.814], [2.655, 7.044, 9.315], [0.237, 7.745, 8.586], [0.486, 4.374, 9.089], [1.799, 0.554, 7.853], [8.999, 5.473, 8.871], [1.284, 2.462, 4.338], [5.797, 0.246, 11.392], [8.09, 8.491, 4.525], [4.125, 8.583, 2.449]], "Si": [[1.371, 9.722, 10.7], [6.811, 5.703, 0.983], [8.365, 4.793, 7.56], [5.347, 4.002, 10.529], [0.699, 0.023, 6.784], [10.963, 2.353, 0.949], [7.232, 3.662, 3.157], [0.812, 11.396, 1.509], [6.15, 8.699, 8.122], [2.393, 6.912, 10.921], [0.097, 2.63, 5.424], [1.305, 4.37, 7.709], [5.221, 1.1, 10.141], [3.0, 11.116, 8.454], [4.773, 7.865, 1.139], [6.614, 8.499, 5.175], [1.688, 7.289, 8.02], [9.197, 6.076, 10.372], [4.212, 4.149, 7.921], [0.33, 4.603, 10.671], [6.732, 2.757, 8.534], [9.397, 9.415, 4.62], [6.394, 9.308, 10.404], [10.581, 8.571, 9.384], [5.644, 6.29, 6.739], [2.713, 9.575, 6.056]]}}, "structure_relaxed_by_dft": {"cubic_cell_side_angstrom": 11.53, "positions_angstrom": {"B": [[8.304, 1.901, 1.313], [9.234, 3.976, 5.234], [0.963, 2.057, 3.035], [7.124, 11.459, 0.048], [10.824, 9.844, 3.145], [4.907, 2.864, 4.365], [10.079, 9.972, 7.314], [4.374, 8.967, 3.751]], "O": [[11.123, 0.754, 0.754], [0.248, 10.137, 2.255], [5.585, 9.915, 9.09], [3.664, 10.37, 7.12], [10.218, 3.142, 4.824], [4.752, 2.529, 10.738], [0.026, 2.772, 2.345], [2.191, 8.282, 6.891], [9.658, 10.593, 3.423], [7.932, 6.026, 11.375], [1.737, 10.883, 0.28], [11.399, 1.141, 6.033], [7.519, 4.912, 2.211], [11.199, 10.666, 7.632], [3.349, 9.091, 4.649], [0.502, 3.602, 6.61], [6.055, 6.98, 5.336], [7.594, 2.278, 2.423], [1.653, 8.295, 11.346], [6.583, 1.267, 9.166], [6.097, 6.994, 1.573], [1.542, 5.876, 7.266], [1.533, 5.589, 11.215], [0.307, 3.151, 11.356], [9.579, 9.148, 8.276], [4.178, 2.206, 5.084], [9.513, 10.071, 6.081], [7.996, 0.764, 0.64], [8.033, 3.939, 4.575], [10.433, 5.254, 11.066], [5.679, 3.584, 3.593], [9.379, 4.842, 6.302], [5.648, 9.27, 4.181], [10.799, 8.745, 4.02], [11.35, 9.743, 10.28], [9.356, 2.673, 0.876], [5.175, 7.474, 7.75], [8.1, 3.189, 7.737], [5.638, 4.764, 0.379], [1.457, 10.546, 5.699], [6.78, 9.141, 6.704], [5.401, 3.019, 7.743], [3.728, 6.895, 0.352], [7.008, 5.578, 7.319], [3.994, 0.541, 9.289], [5.327, 8.907, 0.028], [2.75, 3.594, 7.889], [7.064, 8.145, 9.446], [4.487, 4.803, 9.422], [2.352, 10.021, 9.417], [1.535, 0.916, 2.503], [4.474, 5.22, 6.72], [9.741, 7.628, 10.358], [7.545, 10.243, 11.1], [6.84, 3.766, 9.845], [2.673, 7.058, 9.32], [0.235, 7.729, 8.629], [0.494, 4.365, 9.108], [1.824, 0.54, 7.825], [9.032, 5.504, 8.903], [1.237, 2.476, 4.302], [5.781, 0.227, 11.374], [8.104, 8.535, 4.514], [4.153, 8.552, 2.456]], "Si": [[1.395, 9.754, 10.698], [6.837, 5.689, 0.976], [8.404, 4.814, 7.596], [5.381, 4.01, 10.529], [0.72, 0.003, 6.764], [10.941, 2.357, 0.9], [7.272, 3.667, 3.191], [0.787, 11.44, 1.456], [6.162, 8.694, 8.143], [2.414, 6.929, 10.929], [0.096, 2.622, 5.436], [1.327, 4.354, 7.733], [5.236, 1.096, 10.122], [3.023, 11.134, 8.431], [4.79, 7.849, 1.132], [6.639, 8.5, 5.192], [1.682, 7.283, 8.037], [9.227, 6.099, 10.406], [4.248, 4.144, 7.924], [0.336, 4.62, 10.687], [6.786, 2.755, 8.559], [9.419, 9.452, 4.614], [6.396, 9.307, 10.426], [10.615, 8.582, 9.409], [5.676, 6.286, 6.756], [2.705, 9.559, 6.053]]}}, "run_times": ["melt and quench on the learned potential PET-MAD-S 1.6, 6 runs (98 atoms): 2,999 to 7,248 s each on 4 vCPUs (AMD EPYC, Intel Xeon).", "r²SCAN+rVV10 relaxation in VASP, 6 runs (98 atoms): 194 to 592 s each on 16 vCPUs (AMD EPYC, Intel Xeon).", "r²SCAN response to a field in VASP, 4 runs (98 atoms): 731 to 890 s each on 16 vCPUs (Intel Xeon).", "r²SCAN response to a field in VASP (again, by damped steps, as the Born charges had missed their sum rule), 2 runs (98 atoms): 1,344 to 1,503 s each on 16 vCPUs (AMD EPYC, Intel Xeon).", "r²SCAN+rVV10 force constants in VASP, 4 runs (98 atoms): 401 to 591 s each on 16 vCPUs (AMD EPYC, Intel Xeon).", "r²SCAN+rVV10 elastic constants in VASP, 6 runs (98 atoms): 582 to 1,104 s each on 16 vCPUs (AMD EPYC, Intel Xeon).", "HSE06 levels in VASP, 4 runs (98 atoms): 85 to 225 s each on 16 vCPUs (AMD EPYC).", "r²SCAN optical spectrum in VASP, 4 runs (98 atoms): 361 to 467 s each on 16 vCPUs (AMD EPYC, Intel Xeon)."]}